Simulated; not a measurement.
{"formula": "Ti2Pd8Au", "space_group": "C2/m", "property": "Mössbauer parameters", "of": {"nucleus": "197Au"}, "method": {"name": "r²SCAN", "program": "dft", "known_error": "Those of linear gold(I) were 11 to 38% too small, and those of square-planar gold(III) up to 1.9 mm/s off, most of all where the measured one is near zero."}, "notes": ["Spin–orbit coupling is left out, which can move the gradients at and beside Au. In our tests it moved some heavy elements' by next to nothing, and Bi's in Bi₂Se₃ by over half."], "values": {"sites": {"Au": {"isomer_shift_mm_per_s": null, "quadrupole_splitting_mm_per_s": -0.73, "Vzz_1e21_V_per_m2": -6.42, "asymmetry": 0.69, "Vzz_axis": "at 22° to its shortest bond (to Pd)"}}}, "structure": {"cell": {"a": 14.043, "b": 3.938, "c": 6.353, "beta": 107.27}, "sites": [["Ti", "4i", 0.2811, 0, 0.3359], ["Pd", "4i", 0.1004, 0, 0.4602], ["Pd", "4i", 0.1804, 0, 0.9121], ["Pd", "4i", 0.3501, 0, 0.7879], ["Pd", "4i", 0.4544, 0, 0.2755], ["Au", "2a", 0, 0, 0]], "relaxed_in": "r²SCAN", "starting_structure": "a calculated one from the Alexandria database"}, "ground_state": {"method": "r²SCAN", "program": "dft", "energy_above_hull_meV_per_atom": 64, "magnetic_order": "none"}, "notes_on_the_results": {"notes": ["The parameters are for atoms at rest. Velocities are for the γ ray of 77.3 keV. The splitting has the sign of eQVzz, for the ground level's tabulated quadrupole moment Q of +547 mb (Stone, IAEA, INDC(NDS)-0833, 2021).", "At Au the isomer shift comes out as +1.44 mm/s.", "By Löwdin's projections in the DFT code, Au's d orbitals hold 9.71 electrons, and dxy + dx²−y² − (dxz + dyz)/2 − dz² is +0.03, with z along the axis of Vzz. These counts move charge from anions to cations, so they compare only between sites with like neighbours, and to about 0.03 electron. A positive imbalance makes Vzz more positive, but uneven p orbitals, which aren't counted, often outweigh it.", "The isomer shift is against a source in Pt, from the density at the nucleus by a straight line that is fitted to the measured shifts of 12 sites. It misses those by nearly a fifth of their range, so the shift isn't given as a value."]}, "run_times": {"this_property": ["r²SCAN single point with electric field gradients (11 atoms, 1,250 k-points): 27 s on 16 vCPUs (Intel Xeon).", "r²SCAN single point with electric field gradients on a coarser k-mesh as a check (11 atoms, 600 k-points): 95 s on 4 vCPUs (Intel Xeon).", "r²SCAN single point (11 atoms, 600 k-points): 22 s on 16 vCPUs (AMD EPYC).", "Together these used 19 vCPU-minutes."]}}